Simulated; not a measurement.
{"formula": "Hf3Ni12Ga", "space_group": "P4/mmm", "property": "relaxed structure and formation energy", "method": {"name": "r²SCAN", "program": "dft", "known_error": "On magnetic metals in our tests, it missed measured formation enthalpies by 0.08 eV per atom and volumes by 2% on average. Its competing phases and elements may have used any of our builds. Put on one zero, their energies agreed within 0.13 meV per atom in nine of ten, but about one magnetic run in fifty ended in another state."}, "notes": ["A learned potential took the relaxation's first steps, and DFT finished it. No distortion of lower symmetry was looked for, except any that an order of spins or orbitals brings, so the crystal may be unstable against one.", "The values with spin–orbit coupling rest on a further run, with no atom moved and the spins started along c. All the others leave it out.", "The hull is built from a list of measured and predicted phases of these elements, in the same method. Most of those were relaxed by a learned potential and then loosely by DFT, which in a few left the potential's cell as it was.", "In our tests the cohesive energies of 22 transition metals missed by 0.4 eV per atom on average, and a compound carries its elements' errors in proportion.", "The states at the Fermi level are averaged over about 0.1 eV.", "A label such as Hf1 counts that element's sites, in the structure's order.", "The formation energy is relative to hcp Hf, ferromagnetic fcc Ni and α-Ga.", "Our list of phases has no other structure of this formula, so none was compared."], "caution": "Some of these results are doubtful; see the notes after them.", "values": {"formation_energy_eV_per_atom": -0.433, "energy_above_hull_meV_per_atom": 12, "cohesive_energy_eV_per_atom": 5.29, "band_gap_eV": 0.0, "states_at_fermi_level_per_eV_per_atom": 0.34, "unenhanced_sommerfeld_coefficient_mJ_per_K2_per_mol_of_atoms": 0.8, "density_g_per_cm3": 11.14, "volume_Å3_per_atom": 12.2, "magnetic_order": "ferromagnetic", "kind_of_order_is_decided_in_this_method": false, "net_moment_μB_per_formula_unit": 0.38, "formation_energy_with_spin_orbit_eV_per_atom": -0.438, "band_gap_with_spin_orbit_eV": 0.0, "states_at_fermi_level_with_spin_orbit_per_eV_per_atom": 0.34, "dimensions_of_bonding": 3, "is_polar": false, "nearest_neighbours_Å": {"Ni–Ga": 2.49, "Ni–Ni": 2.49, "Hf–Ni": 2.59}, "neighbours": {"Hf1 and Hf2": "12 Ni at 2.59 to 2.63 Å [cuboctahedron]", "Ni1, Ni3 and Ni4": "4 Hf at 2.60 to 2.63 Å and 8 Ni at 2.60 to 2.62 Å [cuboctahedron]", "Ni2": "8 Ni at 2.49 Å and 4 Ga at 2.60 Å [cuboctahedron]", "Ni5": "8 Ni (2 at 2.49, 4 at 2.60 and 2 at 2.62 Å), 2 Ga at 2.49 Å and 2 Hf at 2.59 Å [cuboctahedron]", "Ga": "12 Ni (8 at 2.49 and 4 at 2.60 Å) [cuboctahedron]"}, "shortest_distances_of_other_pairs_Å": {"Hf–Ga": 3.51, "Hf–Hf": 3.67, "Ga–Ga": 3.67}, "lowest_mixture_of_other_formulas": [{"formula": "HfNi3", "space_group": "P6_3/mmc", "share_of_atoms": 0.75, "formation_energy_eV_per_atom": -0.501}, {"formula": "Ni3Ga", "space_group": "Pm-3m", "share_of_atoms": 0.25, "formation_energy_eV_per_atom": -0.278, "structure_is_from": "the Materials Project"}], "energy_above_that_mixture_meV_per_atom": 12}, "structure": {"cell": {"a": 3.672, "c": 14.477}, "sites": [["Hf", "1a", 0, 0, 0], ["Hf", "2g", 0, 0, 0.2577], ["Ni", "1c", 0.5, 0.5, 0], ["Ni", "1d", 0.5, 0.5, 0.5], ["Ni", "2h", 0.5, 0.5, 0.2556], ["Ni", "4i", 0, 0.5, 0.1279], ["Ni", "4i", 0, 0.5, 0.3843], ["Ga", "1b", 0, 0, 0.5]], "relaxed_in": "r²SCAN", "before_relaxation": {"source": "a calculated one from the Alexandria database", "space_group": "P4/mmm", "cell": {"a": 3.701, "c": 14.688}, "sites": [["Hf", "1a", 0, 0, 0], ["Hf", "2g", 0, 0, 0.2573], ["Ni", "1c", 0.5, 0.5, 0], ["Ni", "1d", 0.5, 0.5, 0.5], ["Ni", "2h", 0.5, 0.5, 0.2547], ["Ni", "4i", 0, 0.5, 0.1274], ["Ni", "4i", 0, 0.5, 0.383], ["Ga", "1b", 0, 0, 0.5]]}}, "notes_on_the_results": {"notes": ["The relaxed crystal is itself among the listed phases, one from Alexandria.", "The magnetic order is undecided, since the lowest states are too close to rank with confidence. DFT often gives a metal weak moments that the real one lacks, so this one's may not be real."]}, "run_times": {"relaxation_and_ground_state": ["The learned potential PET-OMat, first guess at the structure, which DFT may not use (16 atoms): 8 s on 4 vCPUs (AMD EPYC).", "r²SCAN single point, 5 runs (16 atoms): from 19 s (196 k-points, light settings) to 54 s (256 k-points, spin-polarised, light settings) on 4 vCPUs (Intel Xeon), summing to 3.1 min.", "r²SCAN single point, 9 runs (spin-polarised): from 30 s (16 atoms, 1,296 k-points) to 92 s (64 atoms, 49 k-points, light settings) on 16 vCPUs, summing to 9.4 min.", "r²SCAN relaxation (16 atoms, 196 k-points, spin-polarised, 6 steps): 29 s on 16 vCPUs (Intel Xeon).", "r²SCAN single point with band energies (16 atoms, 1,296 k-points, bands at 130 k-points, spin-polarised): 40 s on 16 vCPUs (AMD EPYC).", "r²SCAN single point with density of states (16 atoms, 98 k-points, 784-point k-mesh for the density of states, spin-polarised): 57 s on 16 vCPUs (Intel Xeon).", "r²SCAN+SOC single point with density of states (16 atoms, 98 k-points, 784-point k-mesh for the density of states): 2.6 min on 16 vCPUs (Intel Xeon).", "Together these used 4.0 vCPU-hours."]}}